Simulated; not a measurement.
{"formula": "Y3Sc3CuTe2", "space_group": "P-62m", "property": "plasma frequency and Fermi velocity", "method": {"name": "r²SCAN", "program": "The DFT code and BoltzTraP2 26.3.1", "known_error": "In our tests on 28 metals, its plasma frequencies missed the measured ones by 13% in the median and were mostly too high, most of all in the magnets Fe and FeSn, at 1.7 and 2.6 times the measured."}, "notes": ["BoltzTraP2 interpolated the bands from 108 irreducible k-points. The sums over the Fermi surface are at 300 K, without spin–orbit coupling. The plasma frequency is Drude's, unscreened. All electrons are taken to have one mean free path λ, which isn't calculated. Correlations that make electrons heavier are left out."], "structure": {"cell": {"a": 7.981, "c": 4.008}, "sites": [["Y", "3f", 0.3927, 0, 0], ["Sc", "3g", 0.7669, 0, 0.5], ["Cu", "1a", 0, 0, 0], ["Te", "2d", "1/3", "2/3", 0.5]], "relaxed_in": "r²SCAN", "starting_structure": "a calculated one from the Open Quantum Materials Database"}, "values": {"plasma_frequency_eV": 2.22, "rms_fermi_velocity_1e5_m_per_s": 2.12, "resistivity_times_mean_free_path_1e-16_ohm_m2": 23.6, "lowest_plasma_frequency_eV": 1.38, "highest_plasma_frequency_eV": 3.31, "resistivity_times_mean_free_path_along_best_axis_1e-16_ohm_m2": 11.0, "resistivity_times_mean_free_path_along_worst_axis_1e-16_ohm_m2": 55.7}, "ground_state": {"method": "r²SCAN", "program": "dft", "energy_above_hull_meV_per_atom": 12, "magnetic_order": "none"}, "notes_on_the_results": {"notes": ["The plasma frequency is 1.38 eV in the ab plane and 3.31 along c, with a root mean square of 2.22. On their own k-mesh, these sums have 1.03 states per eV and atom at the Fermi level.", "The resistivity times λ is 55.7 × 10⁻¹⁶ Ω m² in the ab plane and 11.0 along c, with a harmonic mean of 23.6."]}, "run_times": {"this_property": ["r²SCAN single point with band energies (9 atoms, 250 k-points, bands at 49 k-points): 34 s on 4 vCPUs (AMD EPYC).", "r²SCAN single point with band energies, 2 runs (9 atoms, 250 k-points): 14 s (bands at 108 k-points) and 22 s (bands at 320 k-points) on 16 vCPUs (AMD EPYC).", "BoltzTraP2, band interpolation and Boltzmann transport, 2 runs (9 atoms, 7 bands): 3 s (49 irreducible k-points) and 5 s (108 irreducible k-points) on 4 vCPUs (Intel Xeon).", "Together these used 12 vCPU-minutes."]}}